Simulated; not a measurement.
{"formula": "Y3Zn3Ga2", "space_group": "Cmcm", "property": "plasma frequency and Fermi velocity", "method": {"name": "r²SCAN", "program": "The DFT code and BoltzTraP2 26.3.1", "known_error": "In our tests on 28 metals, its plasma frequencies missed the measured ones by 13% in the median and were mostly too high, most of all in the magnets Fe and FeSn, at 1.7 and 2.6 times the measured."}, "notes": ["BoltzTraP2 interpolated the bands from 1910 irreducible k-points. The sums over the Fermi surface are at 300 K, without spin–orbit coupling. The plasma frequency is Drude's, unscreened. All electrons are taken to have one mean free path λ, which isn't calculated. Correlations that make electrons heavier are left out."], "values": {"plasma_frequency_eV": 2.68, "rms_fermi_velocity_1e5_m_per_s": 3.83, "resistivity_times_mean_free_path_1e-16_ohm_m2": 28.3, "lowest_plasma_frequency_eV": 2.09, "highest_plasma_frequency_eV": 3.2, "resistivity_times_mean_free_path_along_best_axis_1e-16_ohm_m2": 20.0, "resistivity_times_mean_free_path_along_worst_axis_1e-16_ohm_m2": 44.1}, "structure": {"cell": {"a": 4.345, "b": 10.495, "c": 14.546}, "sites": [["Y", "4c", 0, 0.1276, 0.25], ["Y", "8f", 0, 0.4064, 0.1079], ["Zn", "4c", 0, 0.8402, 0.25], ["Zn", "8f", 0, 0.1153, 0.0353], ["Ga", "8f", 0, 0.2991, 0.603]], "relaxed_in": "r²SCAN", "starting_structure": "a calculated one from the Alexandria database"}, "ground_state": {"method": "r²SCAN", "program": "dft", "energy_above_hull_meV_per_atom": 44, "magnetic_order": "none"}, "notes_on_the_results": {"notes": ["The plasma frequency is 3.20 eV along a, 2.62 along c and 2.09 along b, with a root mean square of 2.68. On their own k-mesh, these sums have 0.39 states per eV and atom at the Fermi level.", "The resistivity times λ is 20.0 × 10⁻¹⁶ Ω m² along a, 30.0 along c and 44.1 along b, with a harmonic mean of 28.3."]}, "run_times": {"this_property": ["r²SCAN single point with band energies, 10 runs (16 atoms, 180 k-points): from 15 s (bands at 60 k-points) to 2.1 min (bands at 955 k-points) on 16 vCPUs, summing to 7.9 min.", "BoltzTraP2, band interpolation and Boltzmann transport, 5 runs (16 atoms): from 3 s (11 bands, 60 irreducible k-points) to 17 s (12 bands, 1,910 irreducible k-points) on 4 vCPUs (AMD EPYC), summing to 32 s.", "Together these used 2.1 vCPU-hours."]}}